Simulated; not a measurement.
{"series": "XPS shifts: pairs of H in oxygen vacancies in amorphous In–Ga–Zn oxide (In:Ga:Zn = 4:2:3)", "what_changes": "the site", "about": "These values are gathered from the members' own records, and the series may have further members that aren't given here. A pair of members is compared in the methods that have both. The methods disagree on it if two put it in opposite orders, each by more than any stated margin, and it's otherwise too close to tell if one is within that margin. Signs are counted likewise. A percentage is null where the mean size is within the margin. Agreement between methods doesn't show that they're right.", "quantities": [{"quantity": "the change from the perfect film in the mean initial-state shift of the O within 4 Å of the defect at charge 0, in eV", "methods_and_checks": ["Plane-wave PAW DFT in VASP 6.6.1, with the potentials In_d, Ga_d_GW, Zn, O and H, at 450 eV, in a periodic amorphous cell of about 72 metal atoms, made self-consistent at the one k-point (¼, ¼, ¼). Each run begins with a rough one in PBEsol, which in a charged cell gives a BRMIX warning, as it starts from neutral atoms. Every run is a single point at a structure that r²SCAN relaxed in our DFT code, in a cell that a learned potential had quenched. A defect's structure is a minimum from a search about one site. It needn't be the lowest there, nor its charge the stable one. The cell has one defect for about 100 O, and a uniform background cancels any charge. Its O are matched to the perfect film's by the least movement, which also names any vacant site, and a distance from the defect is from the nearest of that site and its H. r²SCAN and LAK are meta-GGAs, and HSE06 is a screened hybrid. A shift is a core electron's binding energy, as XPS sees it, less its element's mean in the perfect cell. An initial-state shift has no hole, and is that of the depth of r²SCAN's 1s level, for the metals too. A shift with the hole comes from the cost in total energy of taking an electron from one atom's O 1s, In 3d, Ga 2p or Zn 2p shell and out of the cell, while the valence electrons relax, without spin, and the atoms and the other core electrons are held. That cost less the 1s level's depth is set against its mean over eight O, or two atoms of that metal, drawn at random from the perfect cell, and the difference is added to the initial-state shift. A defect's cell is aligned with the perfect one on the levels of the half of the atoms that lie furthest from the defect. The atoms described are any hydroxyl's O, the nearest metal to any H on metal and, where electrons are trapped, the nearby metal or pair of metals whose spheres gain most s electrons in r²SCAN. Beside an H, those must also match the metals that hold the electrons in our DFT code. If that leaves no O or no metal, the most changed one is added, which is that within 4 Å whose 1s level the defect moves most, up or down. In, Ga and Zn count as bonded to O within 2.65, 2.35 and 2.5 Å, and to H within 2.45, 2.2 and 2.25, and H to O within 1.3. An initial-state shift can have the wrong sign beside a defect: in our first 450 or so defects, r²SCAN's hole added 0.4 to 1.0 eV at a hydroxyl, and took 0.3 to 1.0 eV from a metal with trapped electrons, 0.2 ± 0.1 from a hydride's metal and 0.1 ± 0.2 from an O beside a vacancy. Beside a charged defect that was alone, with no free carriers, the shifts would be roughly 0.2 eV higher for each positive charge and lower for each negative one, which can be 100% of them, and that isn't added. The few drawn atoms leave the zero of the shifts with a hole unsure by about 0.04 eV, or 8% of a shift of 0.5 eV. In five defects' cells, a cutoff of 600 eV or four k-points moved r²SCAN's shifts by at most 0.01 eV, or 2% of their mean size. Between gases, such shifts were within about 5% of those of PySCF with all electrons, though each metal had only two or three gases. No larger cell was tried, and no second code has repeated a film. Against hydroxyls' measured O 1s shifts in eight crystalline hydroxides and oxyhydroxides, r²SCAN's were 14% (0.16 eV) off on average, mostly too small, which passes our bar of 25%. LAK's and HSE06's were 12% off. In amorphous InGaZnO₄, ZnGa₂O₄ and ZnAl₂O₄, seven separations of O 1s from a metal's line, less the same in that metal's own oxide, were 92% (0.23 eV) off in r²SCAN, which misses that bar, though the sources themselves scatter by 0.1 to 0.3 eV. The shifts of metal–metal bonds in GaSe and InSe had the right sign and were 33% too small, but are too few for a test. No shift at a vacancy or a hydride was checked."], "members": [{"member": "cell 1, site 121", "r²SCAN": 0.07}, {"member": "cell 2, site 113", "r²SCAN": 0.0}, {"member": "cell 3, site 76", "r²SCAN": 0.05}, {"member": "cell 4, site 127", "r²SCAN": 0.08}, {"member": "cell 5, site 72", "r²SCAN": -0.05}, {"member": "cell 6, site 152", "r²SCAN": -0.15}]}, {"quantity": "the change from the perfect film in the number of the cell's O with an initial-state shift of over +0.8 eV at charge 0", "methods_and_checks": ["Plane-wave PAW DFT in VASP 6.6.1, with the potentials In_d, Ga_d_GW, Zn, O and H, at 450 eV, in a periodic amorphous cell of about 72 metal atoms, made self-consistent at the one k-point (¼, ¼, ¼). Each run begins with a rough one in PBEsol, which in a charged cell gives a BRMIX warning, as it starts from neutral atoms. Every run is a single point at a structure that r²SCAN relaxed in our DFT code, in a cell that a learned potential had quenched. A defect's structure is a minimum from a search about one site. It needn't be the lowest there, nor its charge the stable one. The cell has one defect for about 100 O, and a uniform background cancels any charge. Its O are matched to the perfect film's by the least movement, which also names any vacant site, and a distance from the defect is from the nearest of that site and its H. r²SCAN and LAK are meta-GGAs, and HSE06 is a screened hybrid. A shift is a core electron's binding energy, as XPS sees it, less its element's mean in the perfect cell. An initial-state shift has no hole, and is that of the depth of r²SCAN's 1s level, for the metals too. A shift with the hole comes from the cost in total energy of taking an electron from one atom's O 1s, In 3d, Ga 2p or Zn 2p shell and out of the cell, while the valence electrons relax, without spin, and the atoms and the other core electrons are held. That cost less the 1s level's depth is set against its mean over eight O, or two atoms of that metal, drawn at random from the perfect cell, and the difference is added to the initial-state shift. A defect's cell is aligned with the perfect one on the levels of the half of the atoms that lie furthest from the defect. The atoms described are any hydroxyl's O, the nearest metal to any H on metal and, where electrons are trapped, the nearby metal or pair of metals whose spheres gain most s electrons in r²SCAN. Beside an H, those must also match the metals that hold the electrons in our DFT code. If that leaves no O or no metal, the most changed one is added, which is that within 4 Å whose 1s level the defect moves most, up or down. In, Ga and Zn count as bonded to O within 2.65, 2.35 and 2.5 Å, and to H within 2.45, 2.2 and 2.25, and H to O within 1.3. An initial-state shift can have the wrong sign beside a defect: in our first 450 or so defects, r²SCAN's hole added 0.4 to 1.0 eV at a hydroxyl, and took 0.3 to 1.0 eV from a metal with trapped electrons, 0.2 ± 0.1 from a hydride's metal and 0.1 ± 0.2 from an O beside a vacancy. Beside a charged defect that was alone, with no free carriers, the shifts would be roughly 0.2 eV higher for each positive charge and lower for each negative one, which can be 100% of them, and that isn't added. The few drawn atoms leave the zero of the shifts with a hole unsure by about 0.04 eV, or 8% of a shift of 0.5 eV. In five defects' cells, a cutoff of 600 eV or four k-points moved r²SCAN's shifts by at most 0.01 eV, or 2% of their mean size. Between gases, such shifts were within about 5% of those of PySCF with all electrons, though each metal had only two or three gases. No larger cell was tried, and no second code has repeated a film. Against hydroxyls' measured O 1s shifts in eight crystalline hydroxides and oxyhydroxides, r²SCAN's were 14% (0.16 eV) off on average, mostly too small, which passes our bar of 25%. LAK's and HSE06's were 12% off. In amorphous InGaZnO₄, ZnGa₂O₄ and ZnAl₂O₄, seven separations of O 1s from a metal's line, less the same in that metal's own oxide, were 92% (0.23 eV) off in r²SCAN, which misses that bar, though the sources themselves scatter by 0.1 to 0.3 eV. The shifts of metal–metal bonds in GaSe and InSe had the right sign and were 33% too small, but are too few for a test. No shift at a vacancy or a hydride was checked."], "members": [{"member": "cell 1, site 121", "r²SCAN": 0.0}, {"member": "cell 2, site 113", "r²SCAN": 1.0}, {"member": "cell 3, site 76", "r²SCAN": -1.0}, {"member": "cell 4, site 127", "r²SCAN": -2.0}, {"member": "cell 5, site 72", "r²SCAN": -2.0}, {"member": "cell 6, site 152", "r²SCAN": 0.0}]}, {"quantity": "the change from the perfect film in the mean initial-state shift of the O other than a hydroxyl's within 4 Å of the defect at charge +2, in eV", "methods_and_checks": ["Plane-wave PAW DFT in VASP 6.6.1, with the potentials In_d, Ga_d_GW, Zn, O and H, at 450 eV, in a periodic amorphous cell of about 72 metal atoms, made self-consistent at the one k-point (¼, ¼, ¼). Each run begins with a rough one in PBEsol, which in a charged cell gives a BRMIX warning, as it starts from neutral atoms. Every run is a single point at a structure that r²SCAN relaxed in our DFT code, in a cell that a learned potential had quenched. A defect's structure is a minimum from a search about one site. It needn't be the lowest there, nor its charge the stable one. The cell has one defect for about 100 O, and a uniform background cancels any charge. Its O are matched to the perfect film's by the least movement, which also names any vacant site, and a distance from the defect is from the nearest of that site and its H. r²SCAN and LAK are meta-GGAs, and HSE06 is a screened hybrid. A shift is a core electron's binding energy, as XPS sees it, less its element's mean in the perfect cell. An initial-state shift has no hole, and is that of the depth of r²SCAN's 1s level, for the metals too. A shift with the hole comes from the cost in total energy of taking an electron from one atom's O 1s, In 3d, Ga 2p or Zn 2p shell and out of the cell, while the valence electrons relax, without spin, and the atoms and the other core electrons are held. That cost less the 1s level's depth is set against its mean over eight O, or two atoms of that metal, drawn at random from the perfect cell, and the difference is added to the initial-state shift. A defect's cell is aligned with the perfect one on the levels of the half of the atoms that lie furthest from the defect. The atoms described are any hydroxyl's O, the nearest metal to any H on metal and, where electrons are trapped, the nearby metal or pair of metals whose spheres gain most s electrons in r²SCAN. Beside an H, those must also match the metals that hold the electrons in our DFT code. If that leaves no O or no metal, the most changed one is added, which is that within 4 Å whose 1s level the defect moves most, up or down. In, Ga and Zn count as bonded to O within 2.65, 2.35 and 2.5 Å, and to H within 2.45, 2.2 and 2.25, and H to O within 1.3. An initial-state shift can have the wrong sign beside a defect: in our first 450 or so defects, r²SCAN's hole added 0.4 to 1.0 eV at a hydroxyl, and took 0.3 to 1.0 eV from a metal with trapped electrons, 0.2 ± 0.1 from a hydride's metal and 0.1 ± 0.2 from an O beside a vacancy. Beside a charged defect that was alone, with no free carriers, the shifts would be roughly 0.2 eV higher for each positive charge and lower for each negative one, which can be 100% of them, and that isn't added. The few drawn atoms leave the zero of the shifts with a hole unsure by about 0.04 eV, or 8% of a shift of 0.5 eV. In five defects' cells, a cutoff of 600 eV or four k-points moved r²SCAN's shifts by at most 0.01 eV, or 2% of their mean size. Between gases, such shifts were within about 5% of those of PySCF with all electrons, though each metal had only two or three gases. No larger cell was tried, and no second code has repeated a film. Against hydroxyls' measured O 1s shifts in eight crystalline hydroxides and oxyhydroxides, r²SCAN's were 14% (0.16 eV) off on average, mostly too small, which passes our bar of 25%. LAK's and HSE06's were 12% off. In amorphous InGaZnO₄, ZnGa₂O₄ and ZnAl₂O₄, seven separations of O 1s from a metal's line, less the same in that metal's own oxide, were 92% (0.23 eV) off in r²SCAN, which misses that bar, though the sources themselves scatter by 0.1 to 0.3 eV. The shifts of metal–metal bonds in GaSe and InSe had the right sign and were 33% too small, but are too few for a test. No shift at a vacancy or a hydride was checked."], "members": [{"member": "cell 1, site 121", "r²SCAN": 0.21}, {"member": "cell 2, site 113", "r²SCAN": 0.32}, {"member": "cell 3, site 76", "r²SCAN": 0.17}, {"member": "cell 4, site 127", "r²SCAN": 0.22}, {"member": "cell 5, site 72", "r²SCAN": 0.1}, {"member": "cell 6, site 152", "r²SCAN": 0.2}]}, {"quantity": "the change from the perfect film in the number of the cell's O other than a hydroxyl's with an initial-state shift of over +0.8 eV at charge +2", "methods_and_checks": ["Plane-wave PAW DFT in VASP 6.6.1, with the potentials In_d, Ga_d_GW, Zn, O and H, at 450 eV, in a periodic amorphous cell of about 72 metal atoms, made self-consistent at the one k-point (¼, ¼, ¼). Each run begins with a rough one in PBEsol, which in a charged cell gives a BRMIX warning, as it starts from neutral atoms. Every run is a single point at a structure that r²SCAN relaxed in our DFT code, in a cell that a learned potential had quenched. A defect's structure is a minimum from a search about one site. It needn't be the lowest there, nor its charge the stable one. The cell has one defect for about 100 O, and a uniform background cancels any charge. Its O are matched to the perfect film's by the least movement, which also names any vacant site, and a distance from the defect is from the nearest of that site and its H. r²SCAN and LAK are meta-GGAs, and HSE06 is a screened hybrid. A shift is a core electron's binding energy, as XPS sees it, less its element's mean in the perfect cell. An initial-state shift has no hole, and is that of the depth of r²SCAN's 1s level, for the metals too. A shift with the hole comes from the cost in total energy of taking an electron from one atom's O 1s, In 3d, Ga 2p or Zn 2p shell and out of the cell, while the valence electrons relax, without spin, and the atoms and the other core electrons are held. That cost less the 1s level's depth is set against its mean over eight O, or two atoms of that metal, drawn at random from the perfect cell, and the difference is added to the initial-state shift. A defect's cell is aligned with the perfect one on the levels of the half of the atoms that lie furthest from the defect. The atoms described are any hydroxyl's O, the nearest metal to any H on metal and, where electrons are trapped, the nearby metal or pair of metals whose spheres gain most s electrons in r²SCAN. Beside an H, those must also match the metals that hold the electrons in our DFT code. If that leaves no O or no metal, the most changed one is added, which is that within 4 Å whose 1s level the defect moves most, up or down. In, Ga and Zn count as bonded to O within 2.65, 2.35 and 2.5 Å, and to H within 2.45, 2.2 and 2.25, and H to O within 1.3. An initial-state shift can have the wrong sign beside a defect: in our first 450 or so defects, r²SCAN's hole added 0.4 to 1.0 eV at a hydroxyl, and took 0.3 to 1.0 eV from a metal with trapped electrons, 0.2 ± 0.1 from a hydride's metal and 0.1 ± 0.2 from an O beside a vacancy. Beside a charged defect that was alone, with no free carriers, the shifts would be roughly 0.2 eV higher for each positive charge and lower for each negative one, which can be 100% of them, and that isn't added. The few drawn atoms leave the zero of the shifts with a hole unsure by about 0.04 eV, or 8% of a shift of 0.5 eV. In five defects' cells, a cutoff of 600 eV or four k-points moved r²SCAN's shifts by at most 0.01 eV, or 2% of their mean size. Between gases, such shifts were within about 5% of those of PySCF with all electrons, though each metal had only two or three gases. No larger cell was tried, and no second code has repeated a film. Against hydroxyls' measured O 1s shifts in eight crystalline hydroxides and oxyhydroxides, r²SCAN's were 14% (0.16 eV) off on average, mostly too small, which passes our bar of 25%. LAK's and HSE06's were 12% off. In amorphous InGaZnO₄, ZnGa₂O₄ and ZnAl₂O₄, seven separations of O 1s from a metal's line, less the same in that metal's own oxide, were 92% (0.23 eV) off in r²SCAN, which misses that bar, though the sources themselves scatter by 0.1 to 0.3 eV. The shifts of metal–metal bonds in GaSe and InSe had the right sign and were 33% too small, but are too few for a test. No shift at a vacancy or a hydride was checked."], "members": [{"member": "cell 1, site 121", "r²SCAN": 0.0}, {"member": "cell 2, site 113", "r²SCAN": 2.0}, {"member": "cell 3, site 76", "r²SCAN": 0.0}, {"member": "cell 4, site 127", "r²SCAN": -1.0}, {"member": "cell 5, site 72", "r²SCAN": -1.0}, {"member": "cell 6, site 152", "r²SCAN": 2.0}]}, {"quantity": "the Ga 2p shift of the nearest metal to an H on metal at charge 0, with the hole, in eV", "methods_and_checks": ["Plane-wave PAW DFT in VASP 6.6.1, with the potentials In_d, Ga_d_GW, Zn, O and H, at 450 eV, in a periodic amorphous cell of about 72 metal atoms, made self-consistent at the one k-point (¼, ¼, ¼). Each run begins with a rough one in PBEsol, which in a charged cell gives a BRMIX warning, as it starts from neutral atoms. Every run is a single point at a structure that r²SCAN relaxed in our DFT code, in a cell that a learned potential had quenched. A defect's structure is a minimum from a search about one site. It needn't be the lowest there, nor its charge the stable one. The cell has one defect for about 100 O, and a uniform background cancels any charge. Its O are matched to the perfect film's by the least movement, which also names any vacant site, and a distance from the defect is from the nearest of that site and its H. r²SCAN and LAK are meta-GGAs, and HSE06 is a screened hybrid. A shift is a core electron's binding energy, as XPS sees it, less its element's mean in the perfect cell. An initial-state shift has no hole, and is that of the depth of r²SCAN's 1s level, for the metals too. A shift with the hole comes from the cost in total energy of taking an electron from one atom's O 1s, In 3d, Ga 2p or Zn 2p shell and out of the cell, while the valence electrons relax, without spin, and the atoms and the other core electrons are held. That cost less the 1s level's depth is set against its mean over eight O, or two atoms of that metal, drawn at random from the perfect cell, and the difference is added to the initial-state shift. A defect's cell is aligned with the perfect one on the levels of the half of the atoms that lie furthest from the defect. The atoms described are any hydroxyl's O, the nearest metal to any H on metal and, where electrons are trapped, the nearby metal or pair of metals whose spheres gain most s electrons in r²SCAN. Beside an H, those must also match the metals that hold the electrons in our DFT code. If that leaves no O or no metal, the most changed one is added, which is that within 4 Å whose 1s level the defect moves most, up or down. In, Ga and Zn count as bonded to O within 2.65, 2.35 and 2.5 Å, and to H within 2.45, 2.2 and 2.25, and H to O within 1.3. An initial-state shift can have the wrong sign beside a defect: in our first 450 or so defects, r²SCAN's hole added 0.4 to 1.0 eV at a hydroxyl, and took 0.3 to 1.0 eV from a metal with trapped electrons, 0.2 ± 0.1 from a hydride's metal and 0.1 ± 0.2 from an O beside a vacancy. Beside a charged defect that was alone, with no free carriers, the shifts would be roughly 0.2 eV higher for each positive charge and lower for each negative one, which can be 100% of them, and that isn't added. The few drawn atoms leave the zero of the shifts with a hole unsure by about 0.04 eV, or 8% of a shift of 0.5 eV. In five defects' cells, a cutoff of 600 eV or four k-points moved r²SCAN's shifts by at most 0.01 eV, or 2% of their mean size. Between gases, such shifts were within about 5% of those of PySCF with all electrons, though each metal had only two or three gases. No larger cell was tried, and no second code has repeated a film. Against hydroxyls' measured O 1s shifts in eight crystalline hydroxides and oxyhydroxides, r²SCAN's were 14% (0.16 eV) off on average, mostly too small, which passes our bar of 25%. LAK's and HSE06's were 12% off. In amorphous InGaZnO₄, ZnGa₂O₄ and ZnAl₂O₄, seven separations of O 1s from a metal's line, less the same in that metal's own oxide, were 92% (0.23 eV) off in r²SCAN, which misses that bar, though the sources themselves scatter by 0.1 to 0.3 eV. The shifts of metal–metal bonds in GaSe and InSe had the right sign and were 33% too small, but are too few for a test. No shift at a vacancy or a hydride was checked."], "members": [{"member": "cell 1, site 121, Ga 37 (3 O and 1 H)", "r²SCAN": 0.1, "LAK": 0.13, "HSE06": 0.1}, {"member": "cell 1, site 121, Ga 46 (3 O and 2 H)", "r²SCAN": 0.17, "LAK": 0.18, "HSE06": 0.21}, {"member": "cell 6, site 152, Ga 45 (2 O and 2 H)", "r²SCAN": -0.08, "LAK": -0.08, "HSE06": -0.1}], "agreement": {"margin": 0.05, "all methods": {"on_each_member's_sign": {"agree": 3, "disagree": 0}, "on_each_pair's_order": {"agree": 2, "disagree": 0, "too_close_to_tell": 1}}, "LAK against r²SCAN": {"on_each_member's_sign": {"agree": 3, "disagree": 0}, "on_each_pair's_order": {"agree": 2, "disagree": 0, "too_close_to_tell": 1}, "mean_difference": 0.0133, "mean_absolute_difference_as_percent_of_the_mean_size": 11.4, "mean_absolute_difference_in_changes_between_members_as_percent_of_their_mean_size": 12.0}, "HSE06 against r²SCAN": {"on_each_member's_sign": {"agree": 3, "disagree": 0}, "on_each_pair's_order": {"agree": 3, "disagree": 0}, "mean_difference": 0.00667, "mean_absolute_difference_as_percent_of_the_mean_size": 17.1, "mean_absolute_difference_in_changes_between_members_as_percent_of_their_mean_size": 24.0}}}, {"quantity": "the Ga 2p shift of the nearest metal to an H on metal at charge +2, with the hole, in eV", "methods_and_checks": ["Plane-wave PAW DFT in VASP 6.6.1, with the potentials In_d, Ga_d_GW, Zn, O and H, at 450 eV, in a periodic amorphous cell of about 72 metal atoms, made self-consistent at the one k-point (¼, ¼, ¼). Each run begins with a rough one in PBEsol, which in a charged cell gives a BRMIX warning, as it starts from neutral atoms. Every run is a single point at a structure that r²SCAN relaxed in our DFT code, in a cell that a learned potential had quenched. A defect's structure is a minimum from a search about one site. It needn't be the lowest there, nor its charge the stable one. The cell has one defect for about 100 O, and a uniform background cancels any charge. Its O are matched to the perfect film's by the least movement, which also names any vacant site, and a distance from the defect is from the nearest of that site and its H. r²SCAN and LAK are meta-GGAs, and HSE06 is a screened hybrid. A shift is a core electron's binding energy, as XPS sees it, less its element's mean in the perfect cell. An initial-state shift has no hole, and is that of the depth of r²SCAN's 1s level, for the metals too. A shift with the hole comes from the cost in total energy of taking an electron from one atom's O 1s, In 3d, Ga 2p or Zn 2p shell and out of the cell, while the valence electrons relax, without spin, and the atoms and the other core electrons are held. That cost less the 1s level's depth is set against its mean over eight O, or two atoms of that metal, drawn at random from the perfect cell, and the difference is added to the initial-state shift. A defect's cell is aligned with the perfect one on the levels of the half of the atoms that lie furthest from the defect. The atoms described are any hydroxyl's O, the nearest metal to any H on metal and, where electrons are trapped, the nearby metal or pair of metals whose spheres gain most s electrons in r²SCAN. Beside an H, those must also match the metals that hold the electrons in our DFT code. If that leaves no O or no metal, the most changed one is added, which is that within 4 Å whose 1s level the defect moves most, up or down. In, Ga and Zn count as bonded to O within 2.65, 2.35 and 2.5 Å, and to H within 2.45, 2.2 and 2.25, and H to O within 1.3. An initial-state shift can have the wrong sign beside a defect: in our first 450 or so defects, r²SCAN's hole added 0.4 to 1.0 eV at a hydroxyl, and took 0.3 to 1.0 eV from a metal with trapped electrons, 0.2 ± 0.1 from a hydride's metal and 0.1 ± 0.2 from an O beside a vacancy. Beside a charged defect that was alone, with no free carriers, the shifts would be roughly 0.2 eV higher for each positive charge and lower for each negative one, which can be 100% of them, and that isn't added. The few drawn atoms leave the zero of the shifts with a hole unsure by about 0.04 eV, or 8% of a shift of 0.5 eV. In five defects' cells, a cutoff of 600 eV or four k-points moved r²SCAN's shifts by at most 0.01 eV, or 2% of their mean size. Between gases, such shifts were within about 5% of those of PySCF with all electrons, though each metal had only two or three gases. No larger cell was tried, and no second code has repeated a film. Against hydroxyls' measured O 1s shifts in eight crystalline hydroxides and oxyhydroxides, r²SCAN's were 14% (0.16 eV) off on average, mostly too small, which passes our bar of 25%. LAK's and HSE06's were 12% off. In amorphous InGaZnO₄, ZnGa₂O₄ and ZnAl₂O₄, seven separations of O 1s from a metal's line, less the same in that metal's own oxide, were 92% (0.23 eV) off in r²SCAN, which misses that bar, though the sources themselves scatter by 0.1 to 0.3 eV. The shifts of metal–metal bonds in GaSe and InSe had the right sign and were 33% too small, but are too few for a test. No shift at a vacancy or a hydride was checked."], "members": [{"member": "cell 1, site 121, Ga 46 (3 O and 1 H)", "r²SCAN": 0.59, "LAK": 0.62, "HSE06": 0.6}, {"member": "cell 6, site 152, Ga 45 (3 O and 1 H)", "r²SCAN": 0.44, "LAK": 0.44, "HSE06": 0.43}], "agreement": {"margin": 0.05, "all methods": {"on_each_member's_sign": {"agree": 2, "disagree": 0}, "on_each_pair's_order": {"agree": 1, "disagree": 0}}, "LAK against r²SCAN": {"on_each_member's_sign": {"agree": 2, "disagree": 0}, "on_each_pair's_order": {"agree": 1, "disagree": 0}, "mean_difference": 0.015, "mean_absolute_difference_as_percent_of_the_mean_size": 2.9, "mean_absolute_difference_in_changes_between_members_as_percent_of_their_mean_size": 20.0}, "HSE06 against r²SCAN": {"on_each_member's_sign": {"agree": 2, "disagree": 0}, "on_each_pair's_order": {"agree": 1, "disagree": 0}, "mean_difference": 0.0, "mean_absolute_difference_as_percent_of_the_mean_size": 1.9, "mean_absolute_difference_in_changes_between_members_as_percent_of_their_mean_size": 13.3}}}, {"quantity": "the O 1s shift of the most changed O within 4 Å at charge 0, with the hole, in eV", "methods_and_checks": ["Plane-wave PAW DFT in VASP 6.6.1, with the potentials In_d, Ga_d_GW, Zn, O and H, at 450 eV, in a periodic amorphous cell of about 72 metal atoms, made self-consistent at the one k-point (¼, ¼, ¼). Each run begins with a rough one in PBEsol, which in a charged cell gives a BRMIX warning, as it starts from neutral atoms. Every run is a single point at a structure that r²SCAN relaxed in our DFT code, in a cell that a learned potential had quenched. A defect's structure is a minimum from a search about one site. It needn't be the lowest there, nor its charge the stable one. The cell has one defect for about 100 O, and a uniform background cancels any charge. Its O are matched to the perfect film's by the least movement, which also names any vacant site, and a distance from the defect is from the nearest of that site and its H. r²SCAN and LAK are meta-GGAs, and HSE06 is a screened hybrid. A shift is a core electron's binding energy, as XPS sees it, less its element's mean in the perfect cell. An initial-state shift has no hole, and is that of the depth of r²SCAN's 1s level, for the metals too. A shift with the hole comes from the cost in total energy of taking an electron from one atom's O 1s, In 3d, Ga 2p or Zn 2p shell and out of the cell, while the valence electrons relax, without spin, and the atoms and the other core electrons are held. That cost less the 1s level's depth is set against its mean over eight O, or two atoms of that metal, drawn at random from the perfect cell, and the difference is added to the initial-state shift. A defect's cell is aligned with the perfect one on the levels of the half of the atoms that lie furthest from the defect. The atoms described are any hydroxyl's O, the nearest metal to any H on metal and, where electrons are trapped, the nearby metal or pair of metals whose spheres gain most s electrons in r²SCAN. Beside an H, those must also match the metals that hold the electrons in our DFT code. If that leaves no O or no metal, the most changed one is added, which is that within 4 Å whose 1s level the defect moves most, up or down. In, Ga and Zn count as bonded to O within 2.65, 2.35 and 2.5 Å, and to H within 2.45, 2.2 and 2.25, and H to O within 1.3. An initial-state shift can have the wrong sign beside a defect: in our first 450 or so defects, r²SCAN's hole added 0.4 to 1.0 eV at a hydroxyl, and took 0.3 to 1.0 eV from a metal with trapped electrons, 0.2 ± 0.1 from a hydride's metal and 0.1 ± 0.2 from an O beside a vacancy. Beside a charged defect that was alone, with no free carriers, the shifts would be roughly 0.2 eV higher for each positive charge and lower for each negative one, which can be 100% of them, and that isn't added. The few drawn atoms leave the zero of the shifts with a hole unsure by about 0.04 eV, or 8% of a shift of 0.5 eV. In five defects' cells, a cutoff of 600 eV or four k-points moved r²SCAN's shifts by at most 0.01 eV, or 2% of their mean size. Between gases, such shifts were within about 5% of those of PySCF with all electrons, though each metal had only two or three gases. No larger cell was tried, and no second code has repeated a film. Against hydroxyls' measured O 1s shifts in eight crystalline hydroxides and oxyhydroxides, r²SCAN's were 14% (0.16 eV) off on average, mostly too small, which passes our bar of 25%. LAK's and HSE06's were 12% off. In amorphous InGaZnO₄, ZnGa₂O₄ and ZnAl₂O₄, seven separations of O 1s from a metal's line, less the same in that metal's own oxide, were 92% (0.23 eV) off in r²SCAN, which misses that bar, though the sources themselves scatter by 0.1 to 0.3 eV. The shifts of metal–metal bonds in GaSe and InSe had the right sign and were 33% too small, but are too few for a test. No shift at a vacancy or a hydride was checked."], "members": [{"member": "cell 1, site 121, O 125 (InGaZn)", "r²SCAN": 0.05, "LAK": 0.06, "HSE06": 0.04}, {"member": "cell 2, site 113, O 158 (In3Zn)", "r²SCAN": -0.6, "LAK": -0.63, "HSE06": -0.6}, {"member": "cell 3, site 76, O 92 (InGaZn)", "r²SCAN": -0.69, "LAK": -0.69, "HSE06": -0.73}, {"member": "cell 4, site 127, O 140 (In2GaZn)", "r²SCAN": -0.22, "LAK": -0.23, "HSE06": -0.23}, {"member": "cell 5, site 72, O 83 (In4)", "r²SCAN": -0.73, "LAK": -0.73, "HSE06": -0.74}, {"member": "cell 6, site 152, O 98 (In3)", "r²SCAN": -0.53, "LAK": -0.55, "HSE06": -0.51}], "agreement": {"margin": 0.05, "all methods": {"on_each_member's_sign": {"agree": 5, "disagree": 0, "too_close_to_tell": 1}, "on_each_pair's_order": {"agree": 14, "disagree": 0, "too_close_to_tell": 1}}, "LAK against r²SCAN": {"on_each_member's_sign": {"agree": 5, "disagree": 0, "too_close_to_tell": 1}, "on_each_pair's_order": {"agree": 14, "disagree": 0, "too_close_to_tell": 1}, "mean_difference": -0.00833, "mean_absolute_difference_as_percent_of_the_mean_size": 2.5, "mean_absolute_difference_in_changes_between_members_as_percent_of_their_mean_size": 5.0}, "HSE06 against r²SCAN": {"on_each_member's_sign": {"agree": 5, "disagree": 0, "too_close_to_tell": 1}, "on_each_pair's_order": {"agree": 14, "disagree": 0, "too_close_to_tell": 1}, "mean_difference": -0.00833, "mean_absolute_difference_as_percent_of_the_mean_size": 3.2, "mean_absolute_difference_in_changes_between_members_as_percent_of_their_mean_size": 6.1}}}, {"quantity": "the O 1s shift of a hydroxyl's O at charge +2, with the hole, in eV", "methods_and_checks": ["Plane-wave PAW DFT in VASP 6.6.1, with the potentials In_d, Ga_d_GW, Zn, O and H, at 450 eV, in a periodic amorphous cell of about 72 metal atoms, made self-consistent at the one k-point (¼, ¼, ¼). Each run begins with a rough one in PBEsol, which in a charged cell gives a BRMIX warning, as it starts from neutral atoms. Every run is a single point at a structure that r²SCAN relaxed in our DFT code, in a cell that a learned potential had quenched. A defect's structure is a minimum from a search about one site. It needn't be the lowest there, nor its charge the stable one. The cell has one defect for about 100 O, and a uniform background cancels any charge. Its O are matched to the perfect film's by the least movement, which also names any vacant site, and a distance from the defect is from the nearest of that site and its H. r²SCAN and LAK are meta-GGAs, and HSE06 is a screened hybrid. A shift is a core electron's binding energy, as XPS sees it, less its element's mean in the perfect cell. An initial-state shift has no hole, and is that of the depth of r²SCAN's 1s level, for the metals too. A shift with the hole comes from the cost in total energy of taking an electron from one atom's O 1s, In 3d, Ga 2p or Zn 2p shell and out of the cell, while the valence electrons relax, without spin, and the atoms and the other core electrons are held. That cost less the 1s level's depth is set against its mean over eight O, or two atoms of that metal, drawn at random from the perfect cell, and the difference is added to the initial-state shift. A defect's cell is aligned with the perfect one on the levels of the half of the atoms that lie furthest from the defect. The atoms described are any hydroxyl's O, the nearest metal to any H on metal and, where electrons are trapped, the nearby metal or pair of metals whose spheres gain most s electrons in r²SCAN. Beside an H, those must also match the metals that hold the electrons in our DFT code. If that leaves no O or no metal, the most changed one is added, which is that within 4 Å whose 1s level the defect moves most, up or down. In, Ga and Zn count as bonded to O within 2.65, 2.35 and 2.5 Å, and to H within 2.45, 2.2 and 2.25, and H to O within 1.3. An initial-state shift can have the wrong sign beside a defect: in our first 450 or so defects, r²SCAN's hole added 0.4 to 1.0 eV at a hydroxyl, and took 0.3 to 1.0 eV from a metal with trapped electrons, 0.2 ± 0.1 from a hydride's metal and 0.1 ± 0.2 from an O beside a vacancy. Beside a charged defect that was alone, with no free carriers, the shifts would be roughly 0.2 eV higher for each positive charge and lower for each negative one, which can be 100% of them, and that isn't added. The few drawn atoms leave the zero of the shifts with a hole unsure by about 0.04 eV, or 8% of a shift of 0.5 eV. In five defects' cells, a cutoff of 600 eV or four k-points moved r²SCAN's shifts by at most 0.01 eV, or 2% of their mean size. Between gases, such shifts were within about 5% of those of PySCF with all electrons, though each metal had only two or three gases. No larger cell was tried, and no second code has repeated a film. Against hydroxyls' measured O 1s shifts in eight crystalline hydroxides and oxyhydroxides, r²SCAN's were 14% (0.16 eV) off on average, mostly too small, which passes our bar of 25%. LAK's and HSE06's were 12% off. In amorphous InGaZnO₄, ZnGa₂O₄ and ZnAl₂O₄, seven separations of O 1s from a metal's line, less the same in that metal's own oxide, were 92% (0.23 eV) off in r²SCAN, which misses that bar, though the sources themselves scatter by 0.1 to 0.3 eV. The shifts of metal–metal bonds in GaSe and InSe had the right sign and were 33% too small, but are too few for a test. No shift at a vacancy or a hydride was checked."], "members": [{"member": "cell 1, site 121, O 125 (InGaZn)", "r²SCAN": 1.89, "LAK": 2.01, "HSE06": 1.93}, {"member": "cell 2, site 113, O 109 (In3)", "r²SCAN": 1.38, "LAK": 1.52, "HSE06": 1.42}, {"member": "cell 3, site 76, O 127 (In2)", "r²SCAN": 1.7, "LAK": 1.87, "HSE06": 1.72}, {"member": "cell 4, site 127, O 87 (InZn)", "r²SCAN": 1.21, "LAK": 1.36, "HSE06": 1.22}, {"member": "cell 5, site 72, O 120 (In3)", "r²SCAN": 1.58, "LAK": 1.77, "HSE06": 1.6}, {"member": "cell 6, site 152, O 126 (InZn)", "r²SCAN": 2.1, "LAK": 2.24, "HSE06": 2.14}], "agreement": {"margin": 0.05, "all methods": {"on_each_member's_sign": {"agree": 6, "disagree": 0}, "on_each_pair's_order": {"agree": 15, "disagree": 0}}, "LAK against r²SCAN": {"on_each_member's_sign": {"agree": 6, "disagree": 0}, "on_each_pair's_order": {"agree": 15, "disagree": 0}, "mean_difference": 0.152, "mean_absolute_difference_as_percent_of_the_mean_size": 9.2, "mean_absolute_difference_in_changes_between_members_as_percent_of_their_mean_size": 7.4}, "HSE06 against r²SCAN": {"on_each_member's_sign": {"agree": 6, "disagree": 0}, "on_each_pair's_order": {"agree": 15, "disagree": 0}, "mean_difference": 0.0283, "mean_absolute_difference_as_percent_of_the_mean_size": 1.7, "mean_absolute_difference_in_changes_between_members_as_percent_of_their_mean_size": 3.8}}}, {"quantity": "the In 3d shift of the nearest metal to an H on metal at charge +2, with the hole, in eV", "methods_and_checks": ["Plane-wave PAW DFT in VASP 6.6.1, with the potentials In_d, Ga_d_GW, Zn, O and H, at 450 eV, in a periodic amorphous cell of about 72 metal atoms, made self-consistent at the one k-point (¼, ¼, ¼). Each run begins with a rough one in PBEsol, which in a charged cell gives a BRMIX warning, as it starts from neutral atoms. Every run is a single point at a structure that r²SCAN relaxed in our DFT code, in a cell that a learned potential had quenched. A defect's structure is a minimum from a search about one site. It needn't be the lowest there, nor its charge the stable one. The cell has one defect for about 100 O, and a uniform background cancels any charge. Its O are matched to the perfect film's by the least movement, which also names any vacant site, and a distance from the defect is from the nearest of that site and its H. r²SCAN and LAK are meta-GGAs, and HSE06 is a screened hybrid. A shift is a core electron's binding energy, as XPS sees it, less its element's mean in the perfect cell. An initial-state shift has no hole, and is that of the depth of r²SCAN's 1s level, for the metals too. A shift with the hole comes from the cost in total energy of taking an electron from one atom's O 1s, In 3d, Ga 2p or Zn 2p shell and out of the cell, while the valence electrons relax, without spin, and the atoms and the other core electrons are held. That cost less the 1s level's depth is set against its mean over eight O, or two atoms of that metal, drawn at random from the perfect cell, and the difference is added to the initial-state shift. A defect's cell is aligned with the perfect one on the levels of the half of the atoms that lie furthest from the defect. The atoms described are any hydroxyl's O, the nearest metal to any H on metal and, where electrons are trapped, the nearby metal or pair of metals whose spheres gain most s electrons in r²SCAN. Beside an H, those must also match the metals that hold the electrons in our DFT code. If that leaves no O or no metal, the most changed one is added, which is that within 4 Å whose 1s level the defect moves most, up or down. In, Ga and Zn count as bonded to O within 2.65, 2.35 and 2.5 Å, and to H within 2.45, 2.2 and 2.25, and H to O within 1.3. An initial-state shift can have the wrong sign beside a defect: in our first 450 or so defects, r²SCAN's hole added 0.4 to 1.0 eV at a hydroxyl, and took 0.3 to 1.0 eV from a metal with trapped electrons, 0.2 ± 0.1 from a hydride's metal and 0.1 ± 0.2 from an O beside a vacancy. Beside a charged defect that was alone, with no free carriers, the shifts would be roughly 0.2 eV higher for each positive charge and lower for each negative one, which can be 100% of them, and that isn't added. The few drawn atoms leave the zero of the shifts with a hole unsure by about 0.04 eV, or 8% of a shift of 0.5 eV. In five defects' cells, a cutoff of 600 eV or four k-points moved r²SCAN's shifts by at most 0.01 eV, or 2% of their mean size. Between gases, such shifts were within about 5% of those of PySCF with all electrons, though each metal had only two or three gases. No larger cell was tried, and no second code has repeated a film. Against hydroxyls' measured O 1s shifts in eight crystalline hydroxides and oxyhydroxides, r²SCAN's were 14% (0.16 eV) off on average, mostly too small, which passes our bar of 25%. LAK's and HSE06's were 12% off. In amorphous InGaZnO₄, ZnGa₂O₄ and ZnAl₂O₄, seven separations of O 1s from a metal's line, less the same in that metal's own oxide, were 92% (0.23 eV) off in r²SCAN, which misses that bar, though the sources themselves scatter by 0.1 to 0.3 eV. The shifts of metal–metal bonds in GaSe and InSe had the right sign and were 33% too small, but are too few for a test. No shift at a vacancy or a hydride was checked."], "members": [{"member": "cell 2, site 113, In 14 (4 O and 1 H)", "r²SCAN": 0.42, "LAK": 0.41, "HSE06": 0.46}, {"member": "cell 3, site 76, In 27 (5 O and 1 H)", "r²SCAN": 0.2, "LAK": 0.22, "HSE06": 0.21}, {"member": "cell 4, site 127, In 4 (5 O and 1 H)", "r²SCAN": -0.15, "LAK": -0.16, "HSE06": -0.16}, {"member": "cell 5, site 72, In 12 (5 O and 1 H)", "r²SCAN": 0.08, "LAK": 0.08, "HSE06": 0.07}], "agreement": {"margin": 0.05, "all methods": {"on_each_member's_sign": {"agree": 4, "disagree": 0}, "on_each_pair's_order": {"agree": 6, "disagree": 0}}, "LAK against r²SCAN": {"on_each_member's_sign": {"agree": 4, "disagree": 0}, "on_each_pair's_order": {"agree": 6, "disagree": 0}, "mean_difference": 0.0, "mean_absolute_difference_as_percent_of_the_mean_size": 4.7, "mean_absolute_difference_in_changes_between_members_as_percent_of_their_mean_size": 5.5}, "HSE06 against r²SCAN": {"on_each_member's_sign": {"agree": 4, "disagree": 0}, "on_each_pair's_order": {"agree": 6, "disagree": 0}, "mean_difference": 0.0075, "mean_absolute_difference_as_percent_of_the_mean_size": 8.2, "mean_absolute_difference_in_changes_between_members_as_percent_of_their_mean_size": 9.3}}}, {"quantity": "the In 3d shift of the nearest metal to an H on metal at charge 0, with the hole, in eV", "methods_and_checks": ["Plane-wave PAW DFT in VASP 6.6.1, with the potentials In_d, Ga_d_GW, Zn, O and H, at 450 eV, in a periodic amorphous cell of about 72 metal atoms, made self-consistent at the one k-point (¼, ¼, ¼). Each run begins with a rough one in PBEsol, which in a charged cell gives a BRMIX warning, as it starts from neutral atoms. Every run is a single point at a structure that r²SCAN relaxed in our DFT code, in a cell that a learned potential had quenched. A defect's structure is a minimum from a search about one site. It needn't be the lowest there, nor its charge the stable one. The cell has one defect for about 100 O, and a uniform background cancels any charge. Its O are matched to the perfect film's by the least movement, which also names any vacant site, and a distance from the defect is from the nearest of that site and its H. r²SCAN and LAK are meta-GGAs, and HSE06 is a screened hybrid. A shift is a core electron's binding energy, as XPS sees it, less its element's mean in the perfect cell. An initial-state shift has no hole, and is that of the depth of r²SCAN's 1s level, for the metals too. A shift with the hole comes from the cost in total energy of taking an electron from one atom's O 1s, In 3d, Ga 2p or Zn 2p shell and out of the cell, while the valence electrons relax, without spin, and the atoms and the other core electrons are held. That cost less the 1s level's depth is set against its mean over eight O, or two atoms of that metal, drawn at random from the perfect cell, and the difference is added to the initial-state shift. A defect's cell is aligned with the perfect one on the levels of the half of the atoms that lie furthest from the defect. The atoms described are any hydroxyl's O, the nearest metal to any H on metal and, where electrons are trapped, the nearby metal or pair of metals whose spheres gain most s electrons in r²SCAN. Beside an H, those must also match the metals that hold the electrons in our DFT code. If that leaves no O or no metal, the most changed one is added, which is that within 4 Å whose 1s level the defect moves most, up or down. In, Ga and Zn count as bonded to O within 2.65, 2.35 and 2.5 Å, and to H within 2.45, 2.2 and 2.25, and H to O within 1.3. An initial-state shift can have the wrong sign beside a defect: in our first 450 or so defects, r²SCAN's hole added 0.4 to 1.0 eV at a hydroxyl, and took 0.3 to 1.0 eV from a metal with trapped electrons, 0.2 ± 0.1 from a hydride's metal and 0.1 ± 0.2 from an O beside a vacancy. Beside a charged defect that was alone, with no free carriers, the shifts would be roughly 0.2 eV higher for each positive charge and lower for each negative one, which can be 100% of them, and that isn't added. The few drawn atoms leave the zero of the shifts with a hole unsure by about 0.04 eV, or 8% of a shift of 0.5 eV. In five defects' cells, a cutoff of 600 eV or four k-points moved r²SCAN's shifts by at most 0.01 eV, or 2% of their mean size. Between gases, such shifts were within about 5% of those of PySCF with all electrons, though each metal had only two or three gases. No larger cell was tried, and no second code has repeated a film. Against hydroxyls' measured O 1s shifts in eight crystalline hydroxides and oxyhydroxides, r²SCAN's were 14% (0.16 eV) off on average, mostly too small, which passes our bar of 25%. LAK's and HSE06's were 12% off. In amorphous InGaZnO₄, ZnGa₂O₄ and ZnAl₂O₄, seven separations of O 1s from a metal's line, less the same in that metal's own oxide, were 92% (0.23 eV) off in r²SCAN, which misses that bar, though the sources themselves scatter by 0.1 to 0.3 eV. The shifts of metal–metal bonds in GaSe and InSe had the right sign and were 33% too small, but are too few for a test. No shift at a vacancy or a hydride was checked."], "members": [{"member": "cell 2, site 113, In 15 (4 O and 1 H)", "r²SCAN": 0.09, "LAK": 0.08, "HSE06": 0.11}, {"member": "cell 2, site 113, In 3 (5 O and 1 H)", "r²SCAN": 0.01, "LAK": 0.0, "HSE06": 0.0}, {"member": "cell 3, site 76, In 0 (3 O and 1 H)", "r²SCAN": 0.01, "LAK": -0.01, "HSE06": 0.03}, {"member": "cell 3, site 76, In 27 (5 O and 1 H)", "r²SCAN": 0.06, "LAK": 0.08, "HSE06": 0.06}, {"member": "cell 4, site 127, In 15 (5 O and 1 H)", "r²SCAN": -0.09, "LAK": -0.08, "HSE06": -0.1}, {"member": "cell 4, site 127, In 4 (5 O and 1 H)", "r²SCAN": 0.13, "LAK": 0.14, "HSE06": 0.12}, {"member": "cell 5, site 72, In 11 (5 O and 1 H)", "r²SCAN": -0.1, "LAK": -0.12, "HSE06": -0.11}, {"member": "cell 5, site 72, In 12 (5 O and 1 H)", "r²SCAN": -0.28, "LAK": -0.29, "HSE06": -0.3}], "agreement": {"margin": 0.05, "all methods": {"on_each_member's_sign": {"agree": 6, "disagree": 0, "too_close_to_tell": 2}, "on_each_pair's_order": {"agree": 22, "disagree": 0, "too_close_to_tell": 6}}, "LAK against r²SCAN": {"on_each_member's_sign": {"agree": 6, "disagree": 0, "too_close_to_tell": 2}, "on_each_pair's_order": {"agree": 22, "disagree": 0, "too_close_to_tell": 6}, "mean_difference": -0.00375, "mean_absolute_difference_as_percent_of_the_mean_size": 14.3, "mean_absolute_difference_in_changes_between_members_as_percent_of_their_mean_size": 11.5}, "HSE06 against r²SCAN": {"on_each_member's_sign": {"agree": 6, "disagree": 0, "too_close_to_tell": 2}, "on_each_pair's_order": {"agree": 22, "disagree": 0, "too_close_to_tell": 6}, "mean_difference": -0.0025, "mean_absolute_difference_as_percent_of_the_mean_size": 13.0, "mean_absolute_difference_in_changes_between_members_as_percent_of_their_mean_size": 10.8}}}]}